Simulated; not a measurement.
{"material": "amorphous Lu₀.₇Y₀.₃O₁.₅ on GaN", "family": "amorphous insulators on GaN and silicon carbide", "design": {"channel": "GaN", "host": "Lu", "guest": "Y", "share": 0.3, "nitrogen": 0}, "what": "one cell of amorphous Lu₀.₇Y₀.₃O₁.₅", "formula": "Lu28Y12O60", "method": "Quenched from the melt with the learned potential PET-MAD, which also gave the vibrations, and relaxed with its cell in r²SCAN (our DFT code). The gap with vibrations is from one snapshot, so its difference from the gap at rest is noisy. A gap is at Γ. It passes over one filled level for every 20 anions, and up to as many empty ones that are spread over fewer than ten atoms. The optical permittivity is from r²SCAN in VASP.", "check_against_measurements": {"summary": "Barriers for holes were compared with 18 photoemission values from three groups, mostly of simple oxides on GaN. A change of insulator within one group's values was 0.63 eV off, against 1.03 eV for predicting no change, but among the metal oxides alone it was hardly better than predicting no change. Barriers for electrons failed the same check (1.6 eV off, no better than no change), and oxynitrides, the interface's own dipole and the other properties are unchecked.", "properties": {"barrier for holes": {"bar": "missed, with an error in a change of 0.63 eV, where 0.5 was allowed and predicting no change gives 1.03", "least_change_taken_as_resolved": "0.65 eV"}}, "failed": {"barrier for electrons": "an error in a change of 1.63 eV, against a bar of 0.50 and 1.60 for predicting no change"}}, "known_limit": "Against 12 measured cases on GaN and SiC, ten of this method's conduction edges were within about 0.8 eV, as often high as low. MgO's was about 3 eV too low, and that of an oxide of Al and Ti 1.5 eV too high. So a change in the barrier for electrons between insulators was no better than predicting none.", "caveats": ["By our own rule, a cell is partly crystallised if its cations' strongest Bragg peak is over half a perfect crystal's. Glassy ones have 0.15 to 0.4 of it, and some lie between.", "The hybrid's gaps of these glasses can miss those of real films by about 2 eV either way. Silica's is 9.9 eV against a measured 8.9 (Afanas'ev and Stesmans, 2000), and MgO's barriers on GaN are 2.3 eV for holes and 0.1 for electrons, against a measured 1.2 and 2.8 (Supardan and colleagues, 2019)."], "quench_ps": 13.8, "partly_crystallised": false, "density_g_cm3": 8.092, "optical_permittivity_zz": 3.758, "gap_ev": {"r2scan": 3.932, "hse06": 5.04, "dielectric_dependent_pbe0": 5.92, "dielectric_dependent_pbe0_with_vibrations": 5.768}, "cations": {"Lu": {"anions_around": 6.036, "median_bond_angstrom": 2.219}, "Y": {"anions_around": 6.417, "median_bond_angstrom": 2.309}}, "largest_force_left_ev_angstrom": 0.049, "structure_from_learned_potential": {"lattice_angstrom": [[11.2, 0.0, 0.0], [0.0, 11.2, 0.0], [0.0, 0.0, 11.2]], "sites_fractional": [["Lu", 0.5592, 0.764, 0.3696], ["Lu", 0.3442, 0.9885, 0.1841], ["Lu", 0.0628, 0.1446, 0.6972], ["Y", 0.9373, 0.3983, 0.267], ["Lu", 0.7115, 0.6261, 0.8444], ["O", 0.9634, 0.2781, 0.0419], ["O", 0.9025, 0.7697, 0.1507], ["Lu", 0.5217, 0.2527, 0.2282], ["O", 0.6312, 0.9135, 0.9183], ["O", 0.1208, 0.7646, 0.0447], ["O", 0.1992, 0.017, 0.0577], ["O", 0.5978, 0.1253, 0.3627], ["O", 0.5844, 0.3757, 0.3998], ["Lu", 0.0938, 0.1579, 0.1416], ["O", 0.6884, 0.0258, 0.1275], ["O", 0.8554, 0.1906, 0.2846], ["O", 0.0852, 0.2963, 0.5683], ["O", 0.9192, 0.9155, 0.3445], ["Y", 0.2647, 0.6844, 0.1667], ["O", 0.3421, 0.7348, 0.8092], ["Y", 0.8162, 0.3617, 0.9276], ["O", 0.1699, 0.7878, 0.3053], ["Lu", 0.446, 0.437, 0.9217], ["O", 0.0986, 0.7649, 0.7966], ["Lu", 0.5526, 0.9104, 0.7393], ["O", 0.3523, 0.296, 0.3181], ["Lu", 0.2162, 0.4101, 0.6631], ["Lu", 0.5035, 0.0176, 0.4915], ["O", 0.6847, 0.3039, 0.133], ["O", 0.1799, 0.2545, 0.7977], ["O", 0.4577, 0.244, 0.8673], ["O", 0.7016, 0.3068, 0.6215], ["O", 0.2511, 0.4726, 0.8409], ["Y", 0.2061, 0.2081, 0.4327], ["O", 0.9172, 0.0007, 0.7362], ["Lu", 0.7734, 0.1374, 0.7143], ["Lu", 0.7404, 0.9928, 0.324], ["Y", 0.2369, 0.9229, 0.4408], ["O", 0.8099, 0.0886, 0.5231], ["O", 0.287, 0.5489, 0.3082], ["Lu", 0.8143, 0.1591, 0.1029], ["O", 0.4443, 0.1231, 0.104], ["O", 0.4154, 0.9738, 0.8572], ["O", 0.9533, 0.0151, 0.0711], ["O", 0.6968, 0.6014, 0.3318], ["Lu", 0.1053, 0.3724, 0.9317], ["Lu", 0.742, 0.8444, 0.0656], ["Lu", 0.2541, 0.8729, 0.7193], ["O", 0.6917, 0.8245, 0.2495], ["O", 0.864, 0.7444, 0.8939], ["Lu", 0.7367, 0.2418, 0.435], ["O", 0.6375, 0.6855, 0.028], ["O", 0.0952, 0.0412, 0.5364], ["Lu", 0.4736, 0.7707, 0.9578], ["O", 0.2913, 0.5536, 0.5582], ["O", 0.0575, 0.5335, 0.6228], ["O", 0.5768, 0.7223, 0.7691], ["O", 0.4607, 0.4121, 0.1237], ["O", 0.5853, 0.0852, 0.6695], ["Lu", 0.4332, 0.6445, 0.659], ["Lu", 0.9349, 0.9437, 0.5365], ["Y", 0.5075, 0.2814, 0.6783], ["O", 0.2197, 0.2671, 0.0448], ["O", 0.8447, 0.4031, 0.4442], ["O", 0.1437, 0.52, 0.0667], ["O", 0.4209, 0.9033, 0.3511], ["Lu", 0.404, 0.4519, 0.4321], ["Y", 0.2887, 0.1254, 0.9124], ["Lu", 0.92, 0.3999, 0.621], ["Y", 0.1403, 0.6339, 0.4539], ["O", 0.9604, 0.501, 0.876], ["O", 0.1782, 0.7911, 0.5645], ["O", 0.9212, 0.7489, 0.534], ["O", 0.4864, 0.4717, 0.7303], ["O", 0.1568, 0.0131, 0.8065], ["O", 0.3509, 0.3192, 0.5635], ["O", 0.6487, 0.4662, 0.9314], ["O", 0.4216, 0.8615, 0.6096], ["O", 0.6525, 0.8869, 0.4723], ["Lu", 0.21, 0.6436, 0.9019], ["Lu", 0.6838, 0.5085, 0.5005], ["Lu", 0.2653, 0.3973, 0.182], ["Y", 0.8578, 0.7166, 0.339], ["O", 0.1107, 0.3068, 0.2708], ["O", 0.5211, 0.6125, 0.4922], ["O", 0.3315, 0.0816, 0.5069], ["O", 0.7955, 0.5535, 0.6754], ["O", 0.7346, 0.1772, 0.9079], ["O", 0.3736, 0.6107, 0.0066], ["Lu", 0.5722, 0.0906, 0.9654], ["Lu", 0.9567, 0.671, 0.7029], ["O", 0.9975, 0.5779, 0.3211], ["Lu", 0.0477, 0.8907, 0.1934], ["Y", 0.0131, 0.912, 0.8974], ["Y", 0.6495, 0.5072, 0.1377], ["Y", 0.9662, 0.6237, 0.0411], ["O", 0.1781, 0.0492, 0.2878], ["O", 0.9147, 0.2668, 0.7591], ["O", 0.3942, 0.823, 0.1183], ["O", 0.8431, 0.492, 0.1124]]}, "structure_after_r2scan": {"lattice_angstrom": [[11.412, 0.287, -0.287], [0.287, 11.328, -0.061], [-0.287, -0.061, 11.008]], "sites_fractional": [["Lu", 0.5494, 0.765, 0.3505], ["Lu", 0.3524, 0.9866, 0.1778], ["Lu", 0.0655, 0.1562, 0.6835], ["Y", 0.9484, 0.399, 0.2858], ["Lu", 0.6927, 0.6105, 0.8397], ["O", 0.9725, 0.2668, 0.0298], ["O", 0.8938, 0.7598, 0.1542], ["Lu", 0.5195, 0.2535, 0.2287], ["O", 0.6169, 0.9268, 0.9256], ["O", 0.1119, 0.7625, 0.0537], ["O", 0.2101, 0.0163, 0.0389], ["O", 0.6061, 0.1268, 0.3622], ["O", 0.5869, 0.3789, 0.3835], ["Lu", 0.1122, 0.1557, 0.1394], ["O", 0.7225, 0.0193, 0.1299], ["O", 0.8699, 0.2177, 0.289], ["O", 0.0866, 0.3164, 0.5602], ["O", 0.9143, 0.904, 0.3502], ["Y", 0.2643, 0.6897, 0.1744], ["O", 0.3265, 0.7135, 0.8041], ["Y", 0.8201, 0.3508, 0.9195], ["O", 0.1746, 0.7948, 0.3176], ["Lu", 0.4416, 0.4354, 0.9197], ["O", 0.0846, 0.7749, 0.8064], ["Lu", 0.5346, 0.9139, 0.7469], ["O", 0.3578, 0.2993, 0.3158], ["Lu", 0.2171, 0.4209, 0.6604], ["Lu", 0.5165, 0.0246, 0.487], ["O", 0.6716, 0.2738, 0.1158], ["O", 0.1855, 0.2581, 0.7864], ["O", 0.4647, 0.2409, 0.8662], ["O", 0.69, 0.2946, 0.6178], ["O", 0.2533, 0.4639, 0.8476], ["Y", 0.2196, 0.2172, 0.4334], ["O", 0.9345, 0.0053, 0.7339], ["Lu", 0.7793, 0.1279, 0.7076], ["Lu", 0.7376, 0.9812, 0.3282], ["Y", 0.2521, 0.9356, 0.4499], ["O", 0.8154, 0.079, 0.5151], ["O", 0.2884, 0.5467, 0.2981], ["Lu", 0.8344, 0.158, 0.1119], ["O", 0.4535, 0.1144, 0.103], ["O", 0.3907, 0.9451, 0.8554], ["O", 0.9789, 0.0195, 0.0886], ["O", 0.692, 0.5994, 0.3259], ["Lu", 0.1043, 0.3662, 0.9253], ["Lu", 0.7314, 0.8301, 0.0569], ["Lu", 0.2477, 0.8681, 0.7277], ["O", 0.6833, 0.8211, 0.2425], ["O", 0.8374, 0.7192, 0.8981], ["Lu", 0.7457, 0.2423, 0.4336], ["O", 0.6245, 0.6739, 0.0263], ["O", 0.1023, 0.0634, 0.5185], ["Lu", 0.4578, 0.7618, 0.9601], ["O", 0.2813, 0.567, 0.5545], ["O", 0.0577, 0.5505, 0.6471], ["O", 0.5619, 0.7274, 0.7748], ["O", 0.4601, 0.4103, 0.1179], ["O", 0.5896, 0.0772, 0.6746], ["Lu", 0.429, 0.6499, 0.6519], ["Lu", 0.9644, 0.9382, 0.5408], ["Y", 0.5086, 0.2779, 0.6755], ["O", 0.2268, 0.2619, 0.0398], ["O", 0.8418, 0.4084, 0.4545], ["O", 0.1348, 0.5154, 0.0595], ["O", 0.4236, 0.9171, 0.3536], ["Lu", 0.4015, 0.4591, 0.4284], ["Y", 0.3008, 0.1267, 0.9047], ["Lu", 0.9274, 0.4163, 0.6307], ["Y", 0.1202, 0.6582, 0.473], ["O", 0.9507, 0.4896, 0.8698], ["O", 0.1443, 0.8296, 0.5645], ["O", 0.9221, 0.7474, 0.54], ["O", 0.4869, 0.4746, 0.7286], ["O", 0.1632, 0.0255, 0.7972], ["O", 0.3506, 0.3321, 0.5601], ["O", 0.6482, 0.4532, 0.932], ["O", 0.3977, 0.8539, 0.6078], ["O", 0.6449, 0.8772, 0.4665], ["Lu", 0.1979, 0.6359, 0.9016], ["Lu", 0.6768, 0.509, 0.4941], ["Lu", 0.2645, 0.399, 0.1748], ["Y", 0.8444, 0.7122, 0.3454], ["O", 0.1206, 0.3115, 0.2663], ["O", 0.5121, 0.6157, 0.4802], ["O", 0.3488, 0.0927, 0.5219], ["O", 0.7846, 0.5587, 0.6694], ["O", 0.7553, 0.1688, 0.9034], ["O", 0.3604, 0.6127, 0.0118], ["Lu", 0.5976, 0.1113, 0.9818], ["Lu", 0.9365, 0.6818, 0.7206], ["O", 0.9947, 0.5843, 0.3327], ["Lu", 0.0314, 0.8736, 0.2046], ["Y", 0.0458, 0.9387, 0.9113], ["Y", 0.6499, 0.4928, 0.1364], ["Y", 0.9563, 0.6115, 0.0442], ["O", 0.2084, 0.0605, 0.2871], ["O", 0.9136, 0.2668, 0.7452], ["O", 0.4066, 0.8088, 0.1399], ["O", 0.8434, 0.4764, 0.1179]]}, "run_times": ["r²SCAN and HSE06 on the channel's crystal in our DFT code (4 atoms): 11 s on 16 vCPUs (Intel Xeon).", "melt, quench and vibrations of the glass with PET-MAD, 6 runs (100 atoms): 1,653 to 2,223 s each on 4 vCPUs (AMD EPYC).", "r²SCAN relaxation of the glass in our DFT code, 6 runs (100 atoms): 306 to 898 s each on 16 vCPUs (AMD EPYC, Intel Xeon).", "levels of the glass in our DFT code, once with HSE06 and twice with dielectric-dependent PBE0, 6 runs (100 atoms): 467 to 978 s each on 16 vCPUs (AMD EPYC, Intel Xeon).", "melt and quench of the insulator on the channel with PET-MAD, 10 runs (277 atoms): 701 to 1,663 s each on 16 vCPUs (AMD EPYC, Intel Xeon).", "r²SCAN relaxation of the stack in our DFT code, 10 runs (367 atoms): 334 to 920 s each on 16 vCPUs (AMD EPYC, Intel Xeon)."]}